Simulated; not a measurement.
{"formula": "Zr5Co4Ni", "space_group": "P4/mmm", "property": "relaxed structure and formation energy", "method": {"name": "r²SCAN", "program": "dft", "known_error": "On magnetic metals in our tests, it missed measured formation enthalpies by 0.08 eV per atom and volumes by 2% on average. Its competing phases and elements may have used any of our builds. Put on one zero, their energies agreed within 0.13 meV per atom in nine of ten, but about one magnetic run in fifty ended in another state."}, "notes": ["A learned potential took the relaxation's first steps, and DFT finished it. No distortion of lower symmetry was looked for, except any that an order of spins or orbitals brings, so the crystal may be unstable against one.", "The hull is built from a list of measured and predicted phases of these elements, in the same method. Most of those were relaxed by a learned potential and then loosely by DFT, which in a few left the potential's cell as it was.", "In our tests the cohesive energies of 22 transition metals missed by 0.4 eV per atom on average, and a compound carries its elements' errors in proportion.", "The states at the Fermi level are averaged over about 0.1 eV.", "A label such as Zr1 counts that element's sites, in the structure's order.", "The formation energy is relative to ω-Zr (lower in r²SCAN than its usual form), ferromagnetic fcc Co (lower in r²SCAN than its usual form) and ferromagnetic fcc Ni.", "Our list of phases has no other structure of this formula, so none was compared.", "The relaxed crystal is itself among the listed phases, one from the Materials Project.", "r²SCAN puts the magnetic metals Cr, Fe and Co too low in energy beside many of their compounds, so one that has been made can seem unstable, most of all where that element is among its competing phases. In our tests, the formation energies of CoSb, Co₂P, Zr₂Co, HfCo₂, FeGe, FeSi and Cr₃Si lay about 0.1 to 0.2 eV per atom above measured ones, but those of Pt's alloys with Cr or Fe (CrPt₃, FePt, FePt₃ and Fe₃Pt) lay about as far below.", "r²SCAN can give a metal moments that are too large, or that the real one lacks, and can choose the wrong order."], "values": {"formation_energy_eV_per_atom": -0.313, "energy_above_hull_meV_per_atom": 32, "cohesive_energy_eV_per_atom": 5.51, "band_gap_eV": 0.0, "states_at_fermi_level_per_eV_per_atom": 0.73, "unenhanced_sommerfeld_coefficient_mJ_per_K2_per_mol_of_atoms": 1.72, "density_g_per_cm3": 7.56, "volume_Å3_per_atom": 16.49, "magnetic_order": "antiferromagnetic", "kind_of_order_is_decided_in_this_method": true, "net_moment_μB_per_formula_unit": 0.0, "dimensions_of_bonding": 3, "is_polar": false, "nearest_neighbours_Å": {"Zr–Co": 2.77, "Zr–Ni": 2.77}, "neighbours": {"Zr1": "8 Co at 2.78 Å and 6 Zr (2 at 3.20 and 4 at 3.21 Å)", "Zr2": "8 Co at 2.78 Å and 6 Zr (1 at 3.20 and 5 at 3.21 Å)", "Zr3": "4 Co at 2.77 Å, 4 Ni at 2.77 Å and 6 Zr (1 at 3.20 and 5 at 3.21 Å)", "Co1": "8 Zr at 2.78 Å and 6 Co (1 at 3.20, 4 at 3.21 and 1 at 3.22 Å)", "Co2": "8 Zr (4 at 2.77 and 4 at 2.78 Å), 1 Ni at 3.19 Å and 5 Co (4 at 3.21 and 1 at 3.22 Å)", "Ni": "8 Zr at 2.77 Å, 2 Co at 3.19 Å and 4 Ni at 3.21 Å"}, "lowest_mixture_of_other_formulas": [{"formula": "ZrCo", "space_group": "Pm-3m", "share_of_atoms": 0.8, "formation_energy_eV_per_atom": -0.318, "structure_is_from": "the Materials Project"}, {"formula": "ZrNi", "space_group": "Cmcm", "share_of_atoms": 0.2, "formation_energy_eV_per_atom": -0.456, "structure_is_from": "the Materials Project"}], "energy_above_that_mixture_meV_per_atom": 32}, "structure": {"cell": {"a": 3.208, "c": 16.02}, "sites": [["Zr", "1a", 0, 0, 0], ["Zr", "2g", 0, 0, 0.1999], ["Zr", "2g", 0, 0, 0.4003], ["Co", "2h", 0.5, 0.5, 0.0998], ["Co", "2h", 0.5, 0.5, 0.3006], ["Ni", "1d", 0.5, 0.5, 0.5]], "relaxed_in": "r²SCAN", "before_relaxation": {"source": "a calculated one from the Materials Project", "space_group": "P4/mmm", "cell": {"a": 3.221, "c": 16.061}, "sites": [["Zr", "1a", 0, 0, 0], ["Zr", "2g", 0, 0, 0.2001], ["Zr", "2g", 0, 0, 0.3993], ["Co", "2h", 0.5, 0.5, 0.0996], ["Co", "2h", 0.5, 0.5, 0.299], ["Ni", "1d", 0.5, 0.5, 0.5]]}}, "run_times": {"relaxation_and_ground_state": ["The learned potential PET-OMat, first guess at the structure, which DFT may not use (10 atoms): 8 s on 4 vCPUs (AMD EPYC).", "r²SCAN single point, 2 runs (10 atoms, spin-polarised): 21 s (50 k-points) and 72 s (512 k-points) on 4 vCPUs (Intel Xeon).", "r²SCAN relaxation (10 atoms, 288 k-points, spin-polarised, 7 steps): 25 s on 16 vCPUs (Intel Xeon Platinum 8488C).", "r²SCAN single point, 21 runs: from 17 s (10 atoms, 256 k-points, light settings) to 99 s (20 atoms, 128 k-points, spin-polarised, light settings) on 4 vCPUs, summing to 18 min.", "r²SCAN single point, 10 runs (spin-polarised, light settings): from 10 s (20 atoms, 128 k-points) to 49 s (40 atoms, 64 k-points) on 16 vCPUs, summing to 3.2 min.", "r²SCAN relaxation (20 atoms, 128 k-points, spin-polarised, 5 steps): 35 s on 16 vCPUs (Intel Xeon).", "r²SCAN relaxation, 2 runs (spin-polarised): 2.2 min (20 atoms, 128 k-points, 4 steps) and 2.4 min (10 atoms, 256 k-points, 5 steps) on 4 vCPUs (Intel Xeon).", "r²SCAN single point with band energies (20 atoms, 256 k-points, bands at 113 k-points, spin-polarised): 54 s on 16 vCPUs (Intel Xeon).", "Together these used 3.0 vCPU-hours."]}}